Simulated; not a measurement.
{"formula": "K2CuCoCl6", "space_group": "P-1", "property": "band gap", "method": {"name": "HSE06, without phonons or spin–orbit coupling", "program": "dft", "known_error": "In our tests on 44 magnetic insulators of 3d metals, HSE06 missed the measured gap, mostly an edge of absorption, by 0.7 eV on average, and was usually too wide."}, "notes": ["Whether the gap is direct is judged in the zone of the magnetic cell, which is twice as large as the crystal's primitive cell and folds its bands.", "The remaining notes are on the crystal's structure and ground state.", "The crystal's structure is within 0.1 Å of space group I4/m.", "r²SCAN binds monovalent Cu in halides too weakly against divalent Cu and the metal, by 0.3 to 0.5 eV for each Cu atom in our tests against measurement. So it makes the real CuCl, CuBr and CuI unstable, and halides with less Cu too stable.", "r²SCAN+U can choose the wrong magnetic order, or give one to a crystal that really has none.", "With a U, an order of the d orbitals can distort a crystal far more than it really does."], "caution": "The crystal's structure or ground state is in some doubt; see the notes after the results.", "structure": {"cell": {"a": 6.616, "b": 6.646, "c": 7.055, "alpha": 117.95, "beta": 117.57, "gamma": 90.15}, "sites": [["K", "2i", 0.2499, 0.7495, 0.5001], ["Cu", "1a", 0, 0, 0], ["Co", "1e", 0.5, 0.5, 0], ["Cl", "2i", 0.1827, 0.7063, 0.9952], ["Cl", "2i", 0.2773, 0.2743, 0.5541], ["Cl", "2i", 0.2944, 0.1855, 0.0018]], "relaxed_in": "r²SCAN+U (U = 2.3 eV on Co)", "starting_structure": "a calculated one from the Alexandria database"}, "values": {"band_gap_eV": 2.44, "gap_type": "indirect", "least_direct_gap_eV": 2.5, "sizes_of_the_largest_moments_within_atomic_spheres_μB": {"Co": 2.64, "Cu": 0.63}}, "ground_state": {"method": "r²SCAN+U", "program": "dft", "energy_above_hull_meV_per_atom": 23, "band_gap_eV": 1.12, "magnetic_order": "antiferromagnetic"}, "notes_on_the_results": {"notes": ["The remaining notes are on the crystal's structure and ground state.", "The crystal's relaxation began in space group I4/m with 10 atoms in the primitive cell, and didn't keep that symmetry."]}, "run_times": {"this_property": ["HSE06 single point with band energies (20 atoms, 18 k-points, bands at 8 k-points, spin-polarised): 86 s on 16 vCPUs (Intel Xeon)."]}}